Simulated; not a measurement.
{"formula": "P3N5", "space_group": "Imm2", "property": "band gap under pressure", "method": {"name": "r²SCAN, from cells of slightly less and more volume with the shape and atoms relaxed, at 0 K", "program": "dft", "known_error": "In our tests of r²SCAN on nine mostly stiff crystals without moments, the gap's dE/d ln V was on average 1.0 eV from the measured one and its dE/dP 7 meV per GPa, though a soft crystal's error per GPa can be many times that."}, "notes": ["The remaining notes are on the crystal's structure and ground state.", "The measured crystal that matches it was made under high pressure, and may be only metastable at normal pressure.", "A real form can lie above another if it is made at high pressure or temperature. DFT can also misrank two forms, as r²SCAN puts rutile above anatase, and hcp Co above bcc.", "The gap in r²SCAN is typically 20 to 30% too narrow, by our tests."], "caution": "Some of these results are doubtful; see the notes after them.", "structure": {"cell": {"a": 2.616, "b": 12.933, "c": 4.433}, "sites": [["P", "2a", 0, 0, 0], ["P", "4d", 0, 0.3176, 0.1532], ["N", "2b", 0, 0.5, 0.6971], ["N", "4d", 0, 0.1039, 0.7769], ["N", "4d", 0, 0.2249, 0.427]], "relaxed_in": "r²SCAN", "starting_structure": "a measured one from the Crystallography Open Database"}, "values": {"gap_slope_with_pressure_meV_per_GPa": 19.1, "gap_slope_with_log_volume_eV": -2.33, "least_direct_gap_slope_with_log_volume_eV": null, "hydrostatic_bulk_modulus_GPa": 122}, "measured": ["The measured bulk modulus is 116 GPa, at room temperature, by x-ray diffraction under pressure, on a polycrystal (Ceppatelli et al., Inorganic Chemistry, 2022).", "A bulk modulus that is fitted to volumes under pressure depends on how fast the fit lets it rise with pressure, and can be off by several per cent. At room temperature it also tends to lie below its value at 0 K.", "Measured: bulk modulus 116 GPa (powder, synchrotron XRD in a diamond anvil cell to 32.6 GPa)."], "ground_state": {"method": "r²SCAN", "program": "dft", "energy_above_hull_meV_per_atom": 88, "band_gap_eV": 3.22, "magnetic_order": "none"}, "notes_on_the_results": {"notes": ["With 2% less and more volume (steps of 0.02 in ln V), and the shape and atoms relaxed, the pressure changes by +2.55 and −2.34 GPa, which is a bulk modulus of 122 GPa. Each 1% of volume changes a by 0.12%, b by 0.33% and c by 0.55%.", "The r²SCAN gap changes by +50 meV when squeezed and by −44 meV when stretched, so dE/d ln V is −2.33 eV and dE/dP is 19.1 meV per GPa.", "The least direct gap changes by +40 meV when squeezed and by −90 meV when stretched. Those make no single slope. The squeezed side alone gives a dE/d ln V of −2.02 eV and the stretched side −4.51, and neither counts as a result.", "The remaining notes are on the crystal's structure and ground state.", "The crystal lies 88 meV per atom above another structure of this formula, one from the Materials Project in space group C2/c."]}, "run_times": {"this_property": ["r²SCAN relaxation in a fixed cell, 6 runs (8 atoms, 480 k-points): from 7 s (2 steps) to 10 s (5 steps) on 16 vCPUs (AMD EPYC), summing to 51 s.", "r²SCAN single point with band energies, 3 runs (8 atoms, bands at 62 k-points): from 6 s to 10 s (both of those: 135 k-points) on 4 vCPUs (AMD EPYC), summing to 25 s.", "Together these used 15 vCPU-minutes."]}}